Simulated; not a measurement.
{"material": "amorphous SiO₂/largely crystalline HfO₂ with an oxide layer of W, at 10.9×10¹⁴ cations/cm²", "family": "thinner and thicker dipole layers between amorphous silica and largely crystalline hafnia", "design": {"dopant": "W", "codopant": null, "share": 50, "cations": 12}, "added_cations_1e14_per_cm2": {"W": 10.88}, "method": "Learned potentials made this structure. NEP89 quenched the two films, and PET-MAD relaxed them, and then, with every mass set to 25 u, melted the middle of the stack at 5000 K, held it at 3200 K for 4.5 ps, cooled it to 1400 K in 9 ps and then to 100 K, and relaxed it. r²SCAN at 500 eV (PAW, Γ point, dipole correction) then relaxed it for up to 12 steps, towards 0.12 eV/Å. Atoms tagged 0 stayed where the potentials put them, and those tagged 2 moved as one body. The undoped stacks' and crystalline oxides' values were calculated beforehand in the DFT code, with the same PAW files. A threshold shift is the vacuum step of a blank, which is the same stack with a layer of HfO₂, less this stack's. Each film's order is measured by the strongest Bragg peak of its outermost 12 cations, which is 1 in a perfect crystal. With only that many atoms, even a glass has a sizeable peak by chance. They are mostly atoms that are held during the melt, so either film can be less ordered nearer the layer. A cell counts only if a chain of bonds to oxygen joins the silica to the hafnia. By our own rule, a bond is within 1.25 times the sum of two covalent radii, or 3.1 Å for Ag, Cd, Hg, Tl, Pb, Bi and Po. This test wasn't applied to the blank's cells, or to those of the check against measurements. The blank's layer has as many cations as this one. What HSE06 adds to the blank is taken from a blank with eight.", "check_against_measurements": "At this dose the method failed its check. With La, Al and Y, mean shifts from the blank were 0.37 V off, where predicting no shift gives 0.29, though the three came out in the measured order. From the stack with no layer, which wasn't the check's zero, they were 0.20 V off. The measured values were interpolated or scaled from other doses, and the other elements and quantities are unchecked at this one. No measured shift was compared for W.", "limits": "There is no silicon channel, gate metal or fixed charge, and the layer was put at the interface by hand. The potentials have no explicit long-range electrostatics. PET-MAD's energies favour large dipoles more than r²SCAN's do, so it probably exaggerates differences between layers. The slab's free faces can set its gap. The melt's height is fixed by an assumed volume for each oxide, which the added thickness mostly repeats.", "zero_of_the_shifts": "The blank only adds HfO₂ to HfO₂, which should shift nothing, yet its vacuum step lies 0.41 ± 0.05 V from that of the stack with no layer, for an unknown cause. So the zero of these shifts is unsure by about that much, and those from the blank were mostly more negative than the measured ones. This layer's mean shift is negative from the blank and positive from the stack with no layer, so the calculation doesn't show which way it moves a threshold.", "threshold_shift_of_all_cells_V": {"mean": -0.392, "standard_error": 0.086, "cells": 108, "mean_from_the_stack_with_no_layer": 0.01}, "r2SCAN": {"vacuum_step_hafnia_less_silica_eV": -1.059, "slab_gap_eV": 3.295, "highest_filled_state_shares": {"O": 0.95, "Si": 0.0, "Hf": 0.05, "W": 0.0}, "lowest_empty_state_shares": {"O": 0.38, "Si": 0.0, "Hf": 0.07, "W": 0.55}, "threshold_shift_V": -0.35, "largest_force_left_eV_per_angstrom": 0.433, "dopants": {"W": {"effective_coordination_number": 4.35, "oxygen_bond_angstrom": 1.822, "share_of_its_oxygens_on_Si": 0.12, "share_of_its_oxygens_on_Hf": 0.56}}, "strongest_Bragg_peak_of_the_outermost": {"Hf": 1.0, "Si": 0.69}, "fewest_bonds_to_cut_to_part_the_films": 3, "Si_O_Si_bridges": 45, "oxygens_on_one_Si": 6, "O_O_bonds": 0}, "structure_from_the_learned_potentials": {"cell_angstrom": [10.5, 10.5, 33.0], "elements": "O O Si O O O O O O O Si O O O Si Si O O Si Si O O Si Si O O Si O Si Si O Si Si Si Si Si O Si Si O Si O Si O O O O O Si O O O O O O Si O O O O O O O Si O O Si O O O O O Hf O O Hf O O O O O Hf Hf Hf O Hf O O O O Hf O O O Hf O O Hf Hf O O O O O O O Hf O O O Hf Hf Hf O O O O O O O O Hf O O O Hf Hf Hf O Hf O Hf O O Hf O O O O Hf Hf Hf O O O O W W O W O O W O O O O W W O O O O W O O O O W O O O O O O O O W O O W O W O O O W O O O O O", "tags": "010111010010110100001001011111000111000000000101000011110111110111111000211212212211112222212211112211211212211121122121221121121222211211221221111111111111111111111111111111111111111111111111", "positions_angstrom": [[8.918, 8.432, 8.422], [3.044, 0.059, 12.143], [9.775, 1.052, 7.188], [7.93, 10.188, 10.026], [9.944, 8.554, 10.702], [6.04, 0.646, 11.479], [4.837, 8.443, 8.02], [0.003, 6.792, 12.492], [6.283, 1.078, 8.636], [0.777, 1.049, 6.601], [7.089, 7.572, 12.293], [5.702, 6.305, 5.592], [1.341, 10.146, 10.056], [4.837, 6.54, 9.973], [7.134, 6.383, 6.464], [2.529, 9.596, 10.993], [3.78, 4.45, 5.337], [2.109, 9.531, 5.476], [1.842, 8.138, 6.318], [5.511, 2.351, 7.99], [8.068, 6.68, 13.258], [2.535, 3.349, 7.291], [4.111, 5.93, 5.988], [8.023, 3.969, 10.474], [6.579, 3.515, 7.768], [1.907, 8.281, 11.692], [0.577, 1.045, 9.94], [4.086, 4.896, 11.888], [0.309, 8.29, 12.019], [8.55, 8.714, 9.945], [4.159, 5.885, 7.611], [8.142, 3.76, 7.49], [2.794, 3.078, 8.86], [9.843, 0.615, 12.739], [2.725, 4.117, 11.528], [10.361, 5.184, 12.41], [8.94, 2.442, 6.889], [2.239, 0.499, 6.174], [9.228, 8.556, 6.832], [8.087, 7.658, 6.062], [5.133, 6.892, 8.455], [8.111, 5.044, 6.465], [3.501, 2.99, 6.026], [4.367, 2.756, 9.059], [4.866, 2.257, 6.516], [10.483, 1.35, 11.418], [2.849, 6.98, 5.669], [6.627, 4.769, 10.758], [3.508, 9.333, 8.35], [3.264, 0.193, 7.456], [6.653, 6.576, 8.006], [2.259, 8.384, 7.887], [7.568, 7.673, 10.734], [1.345, 4.616, 12.19], [9.783, 4.719, 13.868], [6.728, 0.121, 12.952], [0.204, 7.961, 6.374], [2.541, 4.282, 9.918], [7.682, 2.384, 10.533], [5.715, 6.752, 12.351], [6.92, 9.011, 12.92], [10.436, 9.595, 12.956], [8.663, 4.085, 9.001], [6.965, 0.97, 10.171], [3.726, 9.464, 9.934], [9.232, 4.572, 11.398], [5.337, 5.657, 11.229], [1.723, 2.018, 9.396], [8.251, 0.698, 12.595], [9.102, 10.183, 6.579], [2.8, 1.732, 5.244], [9.939, 0.973, 8.808], [10.323, 8.034, 27.33], [6.814, 7.506, 21.825], [8.779, 5.18, 24.149], [6.822, 2.786, 27.332], [0.192, 3.27, 19.778], [1.575, 4.079, 27.704], [3.322, 1.311, 25.943], [10.28, 0.084, 21.932], [10.321, 9.285, 25.746], [3.323, 2.785, 27.33], [3.506, 9.465, 23.589], [7.424, 7.868, 19.898], [1.458, 6.441, 20.676], [10.498, 5.264, 19.852], [8.573, 1.64, 27.756], [3.322, 6.562, 25.944], [6.824, 6.561, 25.944], [8.571, 9.329, 27.704], [8.573, 5.448, 26.231], [4.985, 4.38, 20.952], [10.324, 6.563, 25.94], [1.572, 1.638, 27.754], [5.668, 6.603, 16.826], [9.542, 1.462, 16.953], [8.435, 2.571, 23.854], [10.252, 9.403, 23.548], [3.323, 8.035, 27.331], [5.072, 1.639, 27.756], [3.904, 10.17, 21.702], [8.672, 1.21, 20.297], [10.322, 1.312, 25.944], [2.491, 7.782, 22.939], [5.02, 5.16, 24.088], [5.073, 6.889, 27.756], [5.136, 6.161, 22.257], [6.822, 9.284, 25.748], [10.322, 4.036, 25.75], [9.907, 2.451, 22.052], [8.598, 6.404, 22.562], [6.711, 9.053, 23.545], [6.824, 8.034, 27.331], [0.013, 7.524, 22.718], [10.413, 5.043, 22.052], [5.068, 4.079, 27.705], [8.569, 4.081, 27.706], [1.552, 2.798, 23.773], [6.823, 1.312, 25.944], [4.967, 7.93, 23.426], [8.575, 6.888, 27.756], [5.072, 0.198, 26.231], [8.851, 6.373, 20.5], [2.06, 5.156, 18.737], [3.322, 4.035, 25.746], [3.289, 3.694, 23.718], [6.62, 3.578, 23.661], [1.571, 0.199, 26.229], [5.182, 10.401, 24.155], [5.072, 5.449, 26.232], [5.072, 9.329, 27.704], [8.571, 0.2, 26.231], [6.822, 4.034, 25.748], [7.334, 6.032, 15.754], [9.112, 0.15, 18.557], [1.571, 9.329, 27.702], [8.605, 0.096, 23.998], [4.879, 2.608, 23.615], [3.323, 9.283, 25.747], [10.323, 2.785, 27.332], [10.253, 3.675, 23.677], [1.572, 5.449, 26.232], [1.571, 6.888, 27.756], [3.846, 7.232, 17.471], [7.33, 0.281, 14.752], [1.34, 5.376, 24.122], [1.528, 6.36, 22.526], [8.316, 1.233, 22.228], [10.06, 6.28, 18.108], [6.226, 10.302, 16.072], [5.815, 3.105, 17.547], [2.991, 2.623, 12.134], [0.495, 1.64, 20.644], [6.922, 5.13, 22.414], [6.757, 4.288, 13.498], [6.837, 6.99, 18.302], [4.567, 2.732, 14.335], [3.665, 1.341, 13.357], [9.834, 2.523, 15.564], [7.268, 10.444, 17.51], [6.932, 2.31, 21.976], [1.831, 7.889, 18.656], [10.022, 9.223, 17.221], [5.654, 3.716, 19.42], [4.832, 4.958, 15.875], [3.457, 10.346, 18.924], [3.066, 3.045, 16.855], [8.896, 9.017, 19.596], [0.461, 7.72, 17.446], [2.532, 1.033, 14.569], [4.973, 1.021, 16.344], [5.23, 1.862, 19.837], [7.315, 4.031, 19.589], [5.893, 9.393, 19.753], [3.103, 5.246, 22.362], [1.072, 7.28, 15.922], [5.749, 8.555, 15.998], [4.594, 3.185, 16.151], [1.603, 10.155, 24.06], [4.794, 5.239, 18.547], [7.965, 5.138, 14.334], [8.432, 8.037, 23.778], [4.643, 0.116, 20.105], [2.13, 1.776, 21.137], [4.148, 6.93, 20.483], [10.251, 1.536, 14.039], [3.207, 6.489, 18.984], [8.32, 3.526, 15.508], [5.199, 0.27, 13.731], [0.515, 0.536, 19.216], [7.261, 10.203, 21.984], [0.618, 3.53, 16.004]]}, "structure_after_r2SCAN": {"cell_angstrom": [10.5, 10.5, 33.0], "elements": "O O Si O O O O O O O Si O O O Si Si O O Si Si O O Si Si O O Si O Si Si O Si Si Si Si Si O Si Si O Si O Si O O O O O Si O O O O O O Si O O O O O O O Si O O Si O O O O O Hf O O Hf O O O O O Hf Hf Hf O Hf O O O O Hf O O O Hf O O Hf Hf O O O O O O O Hf O O O Hf Hf Hf O O O O O O O O Hf O O O Hf Hf Hf O Hf O Hf O O Hf O O O O Hf Hf Hf O O O O W W O W O O W O O O O W W O O O O W O O O O W O O O O O O O O W O O W O W O O O W O O O O O", "tags": "010111010010110100001001011111000111000000000101000011110111110111111000211212212211112222212211112211211212211121122121221121121222211211221221111111111111111111111111111111111111111111111111", "positions_angstrom": [[8.918, 8.432, 8.422], [3.374, 0.195, 12.206], [9.775, 1.052, 7.188], [8.036, 10.239, 10.067], [10.148, 8.656, 10.541], [5.99, 0.6, 11.291], [4.837, 8.443, 8.02], [-0.043, 6.904, 12.355], [6.283, 1.078, 8.636], [0.777, 1.049, 6.601], [7.125, 7.671, 12.4], [5.702, 6.305, 5.592], [1.43, 10.399, 10.315], [4.873, 6.575, 9.986], [7.134, 6.383, 6.464], [2.657, 9.773, 11.136], [3.78, 4.45, 5.337], [2.109, 9.531, 5.476], [1.842, 8.138, 6.318], [5.511, 2.351, 7.99], [8.066, 6.889, 13.479], [2.535, 3.349, 7.291], [4.111, 5.93, 5.988], [8.031, 3.988, 10.484], [6.579, 3.515, 7.768], [1.961, 8.497, 11.868], [0.509, 1.156, 10.012], [4.111, 4.959, 11.914], [0.341, 8.413, 11.97], [8.668, 8.763, 9.959], [4.159, 5.885, 7.611], [8.142, 3.76, 7.49], [2.794, 3.078, 8.86], [9.704, 0.684, 12.795], [2.732, 4.205, 11.551], [10.35, 5.294, 12.396], [8.94, 2.442, 6.889], [2.239, 0.499, 6.174], [9.228, 8.556, 6.832], [8.087, 7.658, 6.062], [5.133, 6.892, 8.455], [8.111, 5.044, 6.465], [3.501, 2.99, 6.026], [4.367, 2.756, 9.059], [4.866, 2.257, 6.516], [10.286, 1.448, 11.454], [2.849, 6.98, 5.669], [6.63, 4.77, 10.77], [3.508, 9.333, 8.35], [3.264, 0.193, 7.456], [6.653, 6.576, 8.006], [2.259, 8.384, 7.887], [7.752, 7.782, 10.895], [1.338, 4.744, 12.153], [9.824, 4.943, 13.898], [6.591, 0.196, 12.754], [0.204, 7.961, 6.374], [2.614, 4.299, 9.932], [7.682, 2.398, 10.55], [5.8, 6.784, 12.346], [6.736, 9.11, 12.982], [10.24, 9.641, 12.891], [8.663, 4.085, 9.001], [7.019, 0.986, 10.103], [3.689, 9.488, 9.935], [9.215, 4.601, 11.432], [5.374, 5.697, 11.245], [1.6, 2.16, 9.399], [8.096, 0.795, 12.786], [9.102, 10.183, 6.579], [2.8, 1.732, 5.244], [9.939, 0.973, 8.808], [10.365, 8.368, 27.848], [6.878, 7.888, 22.32], [8.79, 5.505, 24.676], [6.865, 3.12, 27.85], [0.246, 3.501, 20.469], [1.618, 4.413, 28.222], [3.365, 1.645, 26.461], [10.63, 0.225, 22.346], [10.363, 9.619, 26.264], [3.365, 3.119, 27.848], [3.527, 9.768, 24.101], [7.491, 8.107, 20.35], [1.346, 6.708, 21.184], [10.434, 5.464, 20.45], [8.615, 1.974, 28.275], [3.365, 6.896, 26.463], [6.866, 6.895, 26.462], [8.613, 9.663, 28.222], [8.615, 5.783, 26.75], [5.14, 4.688, 21.375], [10.366, 6.897, 26.459], [1.614, 1.972, 28.273], [5.936, 6.73, 17.204], [9.582, 1.563, 17.278], [8.432, 2.921, 24.377], [10.334, 9.717, 24.036], [3.365, 8.369, 27.85], [5.114, 1.973, 28.274], [3.956, 10.413, 22.203], [8.774, 1.451, 20.88], [10.364, 1.646, 26.462], [2.544, 8.084, 23.376], [5.043, 5.507, 24.591], [5.116, 7.223, 28.274], [5.184, 6.511, 22.73], [6.864, 9.618, 26.266], [10.364, 4.37, 26.268], [10.05, 2.559, 22.713], [8.636, 6.754, 23.117], [6.721, 9.393, 24.046], [6.866, 8.368, 27.849], [0.067, 7.79, 23.316], [10.418, 5.309, 22.629], [5.111, 4.414, 28.223], [8.611, 4.415, 28.224], [1.618, 3.127, 24.33], [6.865, 1.646, 26.463], [5.009, 8.245, 23.928], [8.617, 7.222, 28.275], [5.115, 0.532, 26.75], [8.848, 6.614, 21.041], [2.352, 5.36, 19.318], [3.365, 4.369, 26.264], [3.341, 4.036, 24.227], [6.657, 3.977, 24.19], [1.614, 0.533, 26.747], [5.192, 10.711, 24.678], [5.115, 5.783, 26.75], [5.114, 9.663, 28.223], [8.613, 0.534, 26.749], [6.864, 4.368, 26.266], [7.55, 6.127, 16.033], [9.273, 0.371, 19.051], [1.613, 9.663, 28.22], [8.733, 0.459, 24.415], [4.95, 2.963, 24.114], [3.365, 9.617, 26.265], [10.365, 3.119, 27.85], [10.296, 3.953, 24.221], [1.614, 5.783, 26.75], [1.614, 7.223, 28.275], [4.074, 7.34, 17.733], [7.693, 0.284, 15.412], [1.429, 5.7, 24.631], [1.582, 6.645, 22.992], [8.287, 1.629, 22.701], [10.261, 6.478, 18.67], [6.497, 10.448, 16.606], [5.669, 3.13, 18.126], [2.938, 2.744, 12.275], [0.656, 1.811, 21.247], [6.948, 5.522, 22.937], [6.793, 4.506, 13.72], [7.062, 7.24, 18.676], [4.368, 2.903, 14.654], [3.712, 1.551, 13.515], [9.82, 2.424, 15.733], [7.362, 10.676, 18.153], [7.051, 2.845, 22.4], [2.1, 8.063, 19.08], [10.189, 9.419, 17.825], [5.803, 3.909, 19.899], [5.104, 4.968, 16.33], [3.599, 10.673, 19.426], [3.086, 3.231, 17.152], [8.948, 9.298, 20.149], [0.647, 7.91, 17.981], [2.59, 0.939, 14.616], [5.218, 1.223, 16.515], [5.392, 2.081, 20.486], [7.482, 4.21, 19.944], [5.97, 9.586, 20.256], [3.163, 5.549, 22.805], [1.168, 7.464, 16.428], [6.017, 8.702, 16.434], [4.65, 3.233, 16.532], [1.654, 10.475, 24.61], [5.088, 5.478, 18.957], [8.061, 5.306, 14.516], [8.463, 8.41, 24.284], [4.766, 0.352, 20.639], [2.304, 2.057, 21.648], [4.292, 7.195, 20.884], [10.164, 1.487, 14.142], [3.499, 6.671, 19.322], [8.443, 3.585, 15.575], [5.44, 0.744, 13.759], [0.633, 0.882, 19.693], [7.1, 10.702, 22.552], [0.675, 3.392, 15.969]]}, "notes_on_the_results": {"note": "This is one small cell. Its step scatters from cell to cell by 0.6 to 1.2 V, depending on the layer, so only the mean of many is a prediction. A state's shares are as the DFT code divides it among the atoms, and another division would give other shares. In 25 of the 108 cells in the mean, cutting 3 bonds or fewer would part the two films. The other 83 have a mean shift of −0.36 ± 0.10 V."}, "run_times": ["melt and quench of 2 cells with the learned potential PET-MAD, 64 runs (192 atoms): 2,823 to 6,207 s each on 4 vCPUs (AMD EPYC, Intel Xeon).", "r²SCAN relaxation, 128 runs (192 atoms): 179 to 1,510 s each on 16 vCPUs (AMD EPYC, Intel Xeon).", "HSE06 single point, 4 runs (192 atoms): 663 to 1,367 s each on 16 vCPUs (AMD EPYC, Intel Xeon)."]}